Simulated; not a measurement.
{"property": "core-level binding energies and their shifts (XPS)", "surface": "amorphous SiO₂ with 4.1 OH per nm²", "species": "BF3 (boron trifluoride), adsorbed whole. Its B is bonded to 1 O of the surface. It accepts 2 hydrogen bonds.", "structure_from": "r²SCAN+rVV10 in our DFT code relaxed it, after a search with a learned potential. It's the lowest structure found in which the adsorbate stays whole, but the search also met a lower product of a reaction. In that functional it lies at -0.85 eV from the clean slab and the free adsorbate.", "series": ["Core levels after adsorption of compounds of B on amorphous SiO₂ with 4.1 OH per nm², changing the ligands", "Core levels after adsorption of the compounds MF3 on amorphous SiO₂ with 4.1 OH per nm², changing the central atom M", "Core levels after adsorption of BF3 on hydroxylated amorphous oxides, changing the oxide", "Core levels after adsorption of BF3 on hydroxylated SiO₂, changing its form and face", "Core levels after adsorption of BF3 on the metals, nitrides and oxides that meet in selective deposition, changing the surface", "Core levels after adsorption of BF3 on amorphous SiO₂, changing how the surface is ended"], "slab": "The slab was cut from a glass that the learned potential PET-MAD-S 1.6 quenched from the melt, and that r²SCAN+rVV10 relaxed to zero stress. Its lower part is held, and the cut bonds there are capped with H or OH. That potential chose which silanols to condense, and annealed the top, and r²SCAN+rVV10 then chose among several forms. Here its cell has 60 O, 29 Si, 12 H, B and 3 F in all, on 1.45 nm², which makes 0.69 of the added species per nm². This is one patch of 1.5 nm² of one glass, whose sites differ from each other and from other patches'. It has strained small rings, and hollows about 5 Å deep. The clean face is metastable, as a rearranged form of a slab of 101 atoms lies about 1.6 eV lower in r²SCAN+rVV10.", "definition": "A binding energy is the energy that takes one electron out of that atom's core shell, with the other electrons relaxed and the nuclei held, as in the main line of an X-ray photoelectron spectrum (XPS). It counts from the clean face's vacuum level, with the substrate's own lines held where they are on the clean face, as spectra are aligned in practice. A measured spectrum counts from the sample's Fermi level, and so lies several eV lower, so it's the distances between the lines here, the substrate's included, that compare with one. A shift is this line less the other, so that a positive one is a higher binding energy. Its initial-state part is the change in the depth of the shell's Kohn–Sham level without a hole, and its final-state part is the rest, which is negative where the hole is better screened. Satellites, multiplets and vibrations are left out.", "method": "Plane-wave PAW DFT in VASP 6.6.1, in r²SCAN, HSE06 and PBEsol, all on that one structure, with a cutoff of 450 eV, real-space projectors, Gaussian smearing of 0.05 eV, the Γ point, and the Coulomb kernel cut off across the vacuum. The PAW files are O, Si_GW, H, B and F. Each energy is the difference of two self-consistent total energies, with and without the hole (ΔSCF). The hole is spherical and has no spin, and the rest of the core is frozen. The runs have no spin. The electron leaves the slab. Our own classical correction turns the thin slab, with a hole in every cell, into a thick solid with one hole. It treats the hole as a charge in a layered dielectric (after Komsa and Pasquarello, Phys. Rev. Lett. 110, 095505, 2013), whose permittivity is the slab's own answer to a field in r²SCAN. With a hole the bands' fillings are held, with few or no empty bands, so VASP's warnings of too few bands and of their order are expected. The energy is minimised until a step gains under 3 meV, or for at most 16 steps (twice, if those still gain over 30), in PBEsol from the ground state's orbitals, and then in each other functional from the last one's. That aims at the state which grows out of the ground state, though where the hole pulls an empty level down, electrons can drift into it. Charges are Bader's, from critic2, and count the hole's own. They're only a rough guide to a shift, since a hole makes its atom's basin swell, and the border between two atoms of one element moves easily. So a species' gain of Bader electrons overstates what the hole draws from the slab, most of all where its atom is bonded to the surface. A bond here is a distance within about 0.4 Å of the sum of two covalent radii.", "scale": "The calculation gives only differences, so each functional is made to match one measured line of each element, which no shift depends on: B 1s at 199.98 eV in BCl3 gas (as given by Beach, 1985); F 1s at 694.31 eV in HF gas (as given by Beach, 1985); O 1s at 539.9 eV in H2O gas (as given by Ozaki et al., 2016); Si 2p3/2 at 107.1 eV in SiH4 gas (our estimate from the 107.3 eV that Ozaki et al., 2016 give for Si 2p, which we take for the doublet's centre).", "known_errors": "Our lab check was on OH, water and small molecules on oxides, half of them on TiO₂. r²SCAN missed 14 measured shifts between two lines of one element in one sample by 0.30 eV on average, or 11% of their mean size (HSE06 by 0.31 eV and PBEsol by 0.29 eV), and by 1.1 at most, and had the right sign in 14 of the 14 of 0.2 eV or more. It missed 4 distances between lines of unlike elements by 0.34 eV on average, or 0.16% (HSE06 by 0.26 eV and PBEsol by 0.53 eV), and by 0.5 at most. That met our own marks. It had no case like this one, with such a species on this sort of substrate, so these values' errors may be larger. On the molecules by which we chose the PAW files, r²SCAN's shifts differed on average from those of all-electron PySCF, whose whole core relaxes, by 0.10 eV for B (3%; 5 molecules; 0.12 eV in the final-state part alone), 0.03 eV for F (3%; 8 molecules; 0.01 eV in the final-state part alone), 0.03 eV for O (2%; 8 molecules; 0.05 eV in the final-state part alone) and 0.18 eV for Si (7%; 6 molecules; 0.11 eV in the final-state part alone). In tests on a few insulators and semiconductors, a line moved by 0.03 eV on average and 0.16 at most with the holes twice as far apart, at the same coverage (21 holes, in PBEsol); by 0.03 eV on average and 0.10 at most with a thicker slab (9 holes, in PBEsol); by 0.01 eV on average and 0.08 at most with a finer k-mesh (15 holes, in PBEsol); by 0.03 eV on average and 0.13 at most with a cutoff of 600 eV and exact projectors (9 holes, in r²SCAN). Between our thin slabs of one compound, the distance of the substrate's own lines from each other varies by up to about 0.4 eV (0.7 in SrTiO₃). No shift of a surface species from a free molecule was checked against measurements, and such a one also has the error of the face's vacuum level. The lines are for this coverage, and include the field of the species in the other cells. In three PBEsol tests outside metals, a quarter of the coverage moved a line by 0.14 to 0.37 eV, or 14 to 27% of the species' change to the vacuum level. A line also depends on its structure: bonds 0.02 Å shorter moved one molecule's Hf 4f by 0.22 eV.", "substrate": {"about": "Its own lines are of a hole on one atom near the clean slab's middle, which is only 5 Å under its outermost atoms, moved by their initial-state shifts to the mean of that element's atoms there.", "binding_energy_eV": {"Si 2p3/2": {"r²SCAN": 108.86, "HSE06": 108.91, "PBEsol": 108.59}, "O 1s": {"r²SCAN": 538.2, "HSE06": 538.17, "PBEsol": 538.16}}, "standard_deviation_of_those_atoms'_levels_in_r²SCAN_eV": {"Si": 0.18, "O": 0.16}, "electronic_permittivity_in_the_slab's_middle_in_r²SCAN": 2.3, "change_of_the_vacuum_level_from_the_clean_face's_in_r²SCAN_eV": 0.55}, "lines": [{"line": "B 1s", "atom": "B1", "which_is": "B in BF3, bonded to 3 F, and to O of the surface", "atoms_like_it_with_itself": 1, "bond_lengths_ang": {"F": [1.35, 1.36, 1.41], "surface O": [1.59]}, "height_over_the_clean_face's_outermost_heavy_atom_ang": 1.0, "binding_energy_eV": {"r²SCAN": 200.7, "HSE06": 200.62, "PBEsol": 200.56}, "shifts": [{"from": "free BF3's B bonded to 3 F", "eV": {"r²SCAN": -2.21, "HSE06": -2.24, "PBEsol": -2.19}, "initial-state_part_in_r²SCAN_eV": -0.52, "final-state_part_in_r²SCAN_eV": -1.69}], "in_r²SCAN": {"bader_charge_without_and_with_the_hole_e": [2.46, 2.35], "species'_gain_of_bader_electrons_with_the_hole": 0.37, "correction_for_the_hole's_images_already_included_eV": 2.47}}, {"line": "F 1s", "atom": "F2", "which_is": "F in BF3, bonded to B", "atoms_like_it_with_itself": 2, "bond_lengths_ang": {"B": [1.35]}, "height_over_the_clean_face's_outermost_heavy_atom_ang": 1.6, "binding_energy_eV": {"r²SCAN": 692.26, "HSE06": 692.23, "PBEsol": 692.21}, "shifts": [{"from": "free BF3's F bonded to B", "eV": {"r²SCAN": -2.55, "HSE06": -2.58, "PBEsol": -2.58}, "initial-state_part_in_r²SCAN_eV": -1.5, "final-state_part_in_r²SCAN_eV": -1.05}], "in_r²SCAN": {"bader_charge_without_and_with_the_hole_e": [-0.84, 0.01], "species'_gain_of_bader_electrons_with_the_hole": 0.09, "range_of_the_like_atoms'_initial-state_shifts_from_this_one_eV": [0.0, 0.13], "correction_for_the_hole's_images_already_included_eV": 2.52}}, {"line": "F 1s", "atom": "F3", "which_is": "F in BF3, bonded to B", "atoms_like_it_with_itself": 1, "bond_lengths_ang": {"B": [1.41]}, "hydrogen_bonds": ["accepted from O, 2.00 Å from the H", "accepted from O, 1.88 Å from the H"], "height_over_the_clean_face's_outermost_heavy_atom_ang": 0.4, "binding_energy_eV": {"r²SCAN": 692.41, "HSE06": 692.37, "PBEsol": 692.36}, "shifts": [{"from": "free BF3's F bonded to B", "eV": {"r²SCAN": -2.4, "HSE06": -2.44, "PBEsol": -2.42}, "initial-state_part_in_r²SCAN_eV": -0.91, "final-state_part_in_r²SCAN_eV": -1.49}], "in_r²SCAN": {"bader_charge_without_and_with_the_hole_e": [-0.85, -0.03], "species'_gain_of_bader_electrons_with_the_hole": 0.11, "correction_for_the_hole's_images_already_included_eV": 2.42}}, {"line": "O 1s", "atom": "O4", "which_is": "surface O bonded to H and Si, and to B of the species", "atoms_like_it_with_itself": 1, "bond_lengths_ang": {"H": [1.04], "Si": [1.65], "species B": [1.59]}, "hydrogen_bonds": ["donated to O, 1.43 Å from the H"], "height_over_the_clean_face's_outermost_heavy_atom_ang": -0.2, "binding_energy_eV": {"r²SCAN": 539.81, "HSE06": 539.84, "PBEsol": 539.76}, "shifts": [{"from": "the substrate's own line", "eV": {"r²SCAN": 1.61, "HSE06": 1.67, "PBEsol": 1.6}, "initial-state_part_in_r²SCAN_eV": 1.19, "final-state_part_in_r²SCAN_eV": 0.42}], "in_r²SCAN": {"bader_charge_without_and_with_the_hole_e": [-1.54, -0.89], "correction_for_the_hole's_images_already_included_eV": 2.33}}], "agreement_of_the_functionals": {"shifts_whose_sign_they_agree_on": 4, "shifts_whose_sign_they_disagree_on": 0, "their_mean_span": "0.05 eV, or 2% of the shifts' mean size"}, "clean_face's_top_atoms'_binding_energies_in_r²SCAN_eV": ["O bonded to H and Si, 0.0 Å deep: 537.80", "O bonded to H and Si, 0.4 Å deep: 538.92", "O bonded to 2 Si, 2.8 Å deep: 538.15"], "structure": {"about": "In Å, with z along the outward normal. The atoms with lines are numbered, and the rest of the species and the slab's nearest atoms follow.", "cell_ang": [[12.048, 0.0, 0.0], [-0.184, 12.041, 0.0], [0.0, 0.0, 23.0]], "atoms": ["B1 0.00 0.00 0.00", "F2 -0.07 -1.24 0.51", "F3 1.25 0.25 -0.60", "O4 -1.04 0.07 -1.20", "F -0.36 1.03 0.82", "H -1.07 1.07 -1.48", "Si -1.19 -0.99 -2.46", "H 2.22 1.78 -1.11", "H 2.43 -1.35 -0.84", "H -0.89 2.70 -0.56", "O -0.86 2.49 -1.51", "O -1.48 -0.02 -3.73", "O 0.10 -1.96 -2.45", "O -2.44 -1.98 -2.27", "O 2.60 -2.08 -1.44", "O 2.85 2.48 -1.30", "Si 1.70 -2.17 -2.76", "O 2.03 -0.99 -3.82"]}, "run_times": ["the ground state of a slab in VASP, in PBEsol and then r²SCAN and then HSE06, with its answer to a field (105 atoms): 787 s on 16 vCPUs (AMD EPYC).", "a core hole of a slab in VASP, in PBEsol and then r²SCAN and then HSE06, 4 runs (105 atoms): 440 to 678 s each on 16 vCPUs (AMD EPYC, Intel Xeon)."]}